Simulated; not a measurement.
{"formula": "La3Ni4Cu2", "space_group": "C2/m", "property": "electric field gradients and quadrupole couplings", "method": {"name": "r²SCAN", "program": "our DFT code", "known_error": "In our tests on 74 crystals, 83 quadrupole couplings of various elements lay typically 10% from the measured ones, and within 25% four times in five, though small ones can be far off."}, "notes": ["The gradients are for atoms at rest. Vzz is the tensor's principal value of largest size. A coupling is the size of eQVzz/h, for the isotope's tabulated quadrupole moment Q (Stone, IAEA, INDC(NDS)-0833, 2021). A site's number counts its element's sites in the structure's order."], "caution": "Some of these results are doubtful; see the notes after them.", "structure": {"cell": {"a": 10.715, "b": 4.133, "c": 8.174, "beta": 103.31}, "sites": [["La", "2a", 0, 0, 0], ["La", "4i", 0.3375, 0, 0.3302], ["Ni", "4i", 0.0582, 0, 0.3943], ["Ni", "4i", 0.277, 0, 0.9506], ["Cu", "4i", 0.384, 0, 0.722]], "relaxed_in": "r²SCAN", "starting_structure": "a calculated one from the Alexandria database"}, "values": {"sites": {"La1": {"Vzz_1e21_V_per_m2": -5.64, "asymmetry": 0.01, "isotope": "139La", "quadrupole_coupling_size_MHz": 28.1, "highest_NQR_line_MHz": 6.02}, "La2": {"Vzz_1e21_V_per_m2": -4.41, "asymmetry": 0.01, "isotope": "139La", "quadrupole_coupling_size_MHz": 22.0, "highest_NQR_line_MHz": 4.71}, "Ni1": {"Vzz_1e21_V_per_m2": 3.66, "asymmetry": 0.2, "isotope": "61Ni", "quadrupole_coupling_size_MHz": 14.3, "highest_NQR_line_MHz": 7.21}, "Ni2": {"Vzz_1e21_V_per_m2": 2.88, "asymmetry": 0.24, "isotope": "61Ni", "quadrupole_coupling_size_MHz": 11.3, "highest_NQR_line_MHz": 5.69}, "Cu": {"Vzz_1e21_V_per_m2": 5.42, "asymmetry": 0.09, "Vzz_axis": "at 89° to its shortest bond (to Ni)", "isotope": "63Cu", "quadrupole_coupling_size_MHz": 28.8, "highest_NQR_line_MHz": 14.4}}}, "ground_state": {"method": "r²SCAN", "program": "our DFT code", "energy_above_hull_meV_per_atom": 23, "magnetic_order": "none"}, "notes_on_the_results": {"notes": ["By Löwdin's projections, Cu's d orbitals hold 9.72 electrons, and dxy + dx²−y² − (dxz + dyz)/2 − dz² is −0.01, with z along the axis of Vzz. These counts move charge from anions to cations, so they compare only between sites with like neighbours, and to about 0.03 electron. A positive imbalance makes Vzz more positive, but uneven p orbitals, which aren't counted, often outweigh it.", "The gradient at Ni1 and Ni2 is less sure than the known error says. In our repeats of gradients over 0.3 × 10²¹ V/m² that passed our other checks, our DFT code's and VASP's sizes differed by over a quarter at 17 of 48 sites of Ni and 12 of 44 of Ir, against 4% of all others.", "At La1, La2, Ni1 and Ni2, a coarser mesh of k-points may change the gradient by up to a quarter, or by 0.04 × 10²¹ V/m² where it is small.", "The remaining notes are on the crystal's structure and ground state.", "Another structure of this formula, one built by analogy with a form of La₃Ni₄Zn₂, in space group C2/m too but with its atoms arranged differently, lies 14 meV per atom below the crystal."]}, "run_times": {"this_property": ["Our DFT code, r²SCAN single point with electric field gradients, 2 runs (9 atoms): 42 s (1,296 k-points) and 89 s (2,400 k-points) on 16 vCPUs (Intel Xeon).", "Our DFT code, r²SCAN single point (9 atoms, 576 k-points): 26 s on 16 vCPUs (AMD EPYC).", "Together these used 42 vCPU-minutes."]}}